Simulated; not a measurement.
{"formula": "SiP2O7", "space_group": "Pa-3", "property": "the optical frequencies, with the atoms that move in each", "method": {"name": "lattice dynamics at Γ, starting from the crystal as relaxed in vdW-DF2", "program": "VASP 6.6.1", "run_in": "vdW-DF2", "as_run": ["VASP calculated the vibrations at Γ from displacements in vdW-DF2, for the relaxed crystal."], "in_general": "The harmonic frequencies at the zone centre of the primitive cell are calculated in the ground state's own method and magnetic order, for a metal or an insulator. They leave out the longitudinal shift, anharmonicity and the rest of the zone, so they can't show that a crystal is stable. Against 15 or more crystals' measurements, r²SCAN's and HSE06's highest frequency was typically 2 or 3% off, more if soft. Our DFT code gives the force constants, or VASP the forces on displaced atoms, from which our own scripts take them. The scripts impose the crystal's symmetry and the acoustic sum rule, and find the modes.", "caveats": ["This is the small average cell, with straight P–O–P links. The real cubic crystal has a cell 27 times as large, in which most are bent."]}, "notes": ["VASP calculated the vibrations at Γ from displacements in vdW-DF2, for the relaxed crystal."], "values": {"lowest_optical_vibration_at_Γ_in_cm⁻¹": 85, "highest_vibration_at_Γ_without_the_longitudinal_shift_in_cm⁻¹": 1261}, "structure": {"cell": {"a": 7.761}, "sites": [["Si", "4a", 0, 0, 0], ["P", "8c", 0.3795, 0.3795, 0.3795], ["O", "4b", 0.5, 0.5, 0.5], ["O", "24d", 0.0615, 0.6929, 0.3921]], "relaxed_in": "vdW-DF2", "starting_structure": "a calculated one from the Materials Project"}, "notes_on_the_results": {"notes": ["Optical vibrations at Γ in cm⁻¹, each with the element that has the largest share of its kinetic energy: 85 (×2, 85% O), 93 (×3, 99% O), 102 (76% O), 107 (×3, 86% O), 127 (×3, 92% O), 174 (67% O), 197 (×3, 69% O), 217 (×3, 93% O), 219 (×2, 85% O), 231 (90% O), 236 (×2, 62% O), 248 (×3, 77% O), 255 (×3, 88% O), 307 (×3, 56% O), 336 (×3, 47% Si), 344 (×3, 83% O), 359 (×3, 88% O), 362 (97% O), 364 (×2, 59% O), 378 (×3, 90% O), 378 (×2, 92% O), 394 (46% O), 401 (×3, 48% O), 404 (×3, 84% O), 411 (×2, 90% O), 413 (×3, 72% O), 414 (×3, 81% O), 520 (×2, 60% O), 537 (×3, 69% O), 549 (×3, 53% O), 565 (46% Si), 581 (×3, 44% Si), 600 (×3, 37% Si), 612 (×2, 41% O), 634 (×3, 46% O), 650 (78% P), 673 (×3, 70% P), 923 (82% O), 927 (×3, 79% O), 1043 (×2, 63% O), 1046 (×3, 61% O), 1101 (×3, 91% O), 1101 (×3, 88% O), 1104 (×3, 69% O), 1109 (×2, 63% O), 1111 (96% O), 1124 (×3, 66% O), 1167 (91% O), 1261 (×3, 69% O). In a polar crystal these are the transverse frequencies.", "Each element's frequency in cm⁻¹, if one of its atoms moved in every primitive cell, all in step, with the other atoms held, as a root mean square over sites and directions: Si 480, P 710 and O 627. The root mean square of all the frequencies at Γ, with the three acoustic ones as zero, is 632 cm⁻¹."]}, "run_times": {"this_calculation": ["VASP, vdW-DF2 forces in one displaced cell for Γ phonons, 10 runs (40 atoms, 3×3×3 k-mesh): 2.5 to 9.6 min each on 16 vCPUs, summing to 68 min."]}}